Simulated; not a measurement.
{"material": "amorphous Ge₃₀S₄₉Te₂₁", "nominal_atomic_percent": {"Ge": 30.0, "S": 49.0, "Te": 21.0}, "how_its_cells_were_made": "A learned potential (a NEP) cooled 6 melts of about 100 atoms (starting temperature 1200 K) at 0.7 K/ps, under 0.3 GPa, and another, PET-MAD, annealed them. VASP, in r²SCAN+rVV10 without spin, then relaxed each glass's atoms and volume at 0 K. The melts were cooled under a load, which was chosen to bring six trial glasses near their measured densities. So fast a quench leaves more disorder than a real glass has, and the composition may really crystallise or unmix.", "cell": "Number 6 of 6. One cell's values scatter about the glass's.", "atoms_in_the_cell": {"Ge": 30, "S": 49, "Te": 21}, "structure": {"method": "A learned potential's quench, last relaxed in r²SCAN+rVV10 by our DFT code.", "cubic_cell_side_angstrom": 14.33, "positions_angstrom": {"Ge": [[10.95, 11.86, 10.47], [12.53, 14.18, 5.46], [9.62, 13.91, 9.84], [10.59, 5.33, 4.4], [5.21, 9.73, 6.0], [3.44, 14.16, 0.44], [1.95, 1.82, 0.86], [5.75, 6.5, 5.33], [13.06, 0.17, 11.54], [3.43, 10.3, 11.19], [9.49, 1.03, 6.52], [13.01, 11.86, 3.0], [13.37, 0.81, 2.37], [1.92, 7.72, 10.88], [10.98, 3.34, 2.31], [3.02, 4.75, 9.71], [4.51, 10.79, 0.46], [0.65, 11.91, 6.15], [6.52, 1.78, 13.61], [5.51, 3.54, 7.37], [6.61, 0.08, 8.38], [8.3, 8.39, 6.73], [9.73, 1.72, 11.35], [10.07, 9.16, 9.55], [3.83, 8.45, 3.19], [1.23, 2.62, 11.96], [0.05, 6.12, 8.49], [11.38, 6.99, 7.32], [12.76, 3.16, 10.07], [2.91, 11.61, 8.03]], "S": [[13.47, 4.12, 8.2], [4.57, 0.81, 8.98], [2.65, 12.06, 0.47], [7.32, 9.74, 5.28], [11.18, 1.12, 2.38], [5.72, 7.18, 3.22], [5.1, 4.35, 5.33], [5.21, 4.8, 9.19], [2.58, 3.3, 13.6], [13.52, 7.3, 6.78], [10.46, 8.69, 6.21], [11.35, 12.74, 4.2], [10.62, 5.03, 6.62], [9.95, 10.11, 11.56], [4.14, 1.78, 7.22], [9.87, 13.46, 7.61], [13.81, 13.21, 1.39], [11.47, 1.1, 12.79], [0.38, 10.96, 4.16], [2.86, 5.84, 11.64], [7.73, 6.26, 6.28], [2.19, 5.85, 7.96], [1.3, 10.2, 7.46], [2.82, 12.24, 10.18], [13.29, 12.95, 7.15], [5.08, 11.01, 7.83], [3.96, 10.44, 4.3], [13.73, 3.88, 11.94], [13.09, 1.03, 9.5], [1.79, 9.32, 12.42], [14.11, 2.36, 1.0], [14.13, 7.38, 10.3], [10.87, 7.05, 9.49], [11.53, 1.78, 6.05], [10.61, 3.55, 10.22], [2.21, 2.69, 9.95], [11.39, 10.64, 8.6], [0.82, 0.44, 12.33], [9.18, 3.77, 3.61], [3.62, 8.78, 1.0], [4.46, 7.74, 6.63], [12.49, 4.44, 3.54], [7.4, 13.28, 10.12], [7.94, 9.03, 8.83], [14.3, 0.71, 4.42], [3.45, 8.7, 9.59], [2.48, 13.18, 6.5], [11.97, 10.29, 1.85], [12.93, 12.28, 11.48]], "Te": [[2.82, 2.35, 3.23], [9.01, 6.36, 1.0], [7.91, 2.45, 8.26], [6.49, 13.28, 6.03], [9.63, 12.97, 13.76], [1.83, 7.05, 4.05], [1.61, 5.91, 1.59], [4.81, 0.08, 12.61], [7.58, 3.52, 12.0], [4.77, 0.43, 2.66], [5.7, 10.38, 12.49], [5.8, 3.46, 1.12], [8.37, 0.66, 0.7], [6.06, 5.44, 13.53], [7.83, 0.84, 4.57], [6.4, 11.61, 2.07], [13.62, 6.98, 0.49], [10.75, 4.48, 14.32], [8.32, 10.64, 0.45], [13.66, 9.69, 0.19], [10.25, 7.58, 3.15]]}}, "density": {"method": "The volume that VASP's r²SCAN+rVV10 gave after the learned potential's quench.", "known_error": "It was about 4% under the measured density in 32 chalcogenide glasses and films.", "g_per_cm3": 3.63}, "thermal_conductivity": {"method": "Calculated by the harmonic theory of Allen and Feldman, in r²SCAN+rVV10 without spin, by our plane-wave PAW DFT code. That relaxed the cell's atoms again at its volume, to 0.003 eV/Å, and found its force constants by perturbation theory, at 300 eV and Γ. They were interpolated to 4×4×4 wavevectors. The long-ranged forces of the Born charges are left out in this cell, where the filled and empty levels at that k-point, which may be a defect's, lie within 0.5 eV, and the levels there are smeared by 0.05 eV. A mode's diffusivity sums its couplings to the others by the heat flux, and we gave that sum's delta function a Gaussian's standard deviation of 0.53 meV, which is four spacings of the lower half of the modes. The modes have Bose–Einstein statistics, and the structure is frozen at every temperature. Anharmonicity, the long free paths of sound waves, any electrons' heat and a film's interfaces are left out.", "known_error": "It usually reads low, and it failed its check on changes. For about 35 chalcogenide glasses and films at room temperature, it gave a median of about 0.75 of the measured value, and 0.6 to 1.15 for eight in ten. Most bulk selenides read about 0.7, as did Ge₂Sb₂Te₅, the best-measured film, while one laboratory's films and two Te-rich glasses mostly read high. It followed the changes among bulk Ge–Ga–Se glasses, but among like tellurides it did worse than assuming none. Other temperatures are unchecked, and many such glasses soften or crystallise below 600 K.", "at_300_k_w_per_m_k": 0.168, "along_x_y_and_z_at_300_k_w_per_m_k": [0.187, 0.185, 0.133], "by_temperature_w_per_m_k": {"100 K": 0.14, "150 K": 0.154, "200 K": 0.162, "250 K": 0.166, "300 K": 0.168, "400 K": 0.171, "500 K": 0.172, "600 K": 0.173}}, "run_times": ["r²SCAN+rVV10 relaxation, perturbation theory and Allen–Feldman sums in our DFT code (100 atoms): 705 s on 16 vCPUs (AMD EPYC)."]}